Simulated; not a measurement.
{"formula": "Bi4S3", "space_group": "R-3m", "property": "phonon-limited electrical resistivity", "method": {"name": "An attempt at harmonic phonons and their coupling to the electrons by linear response in PBEsol, with spin–orbit coupling, and then at the Boltzmann equation, whose result our own script scales to the converged plasma energy", "program": "dft"}, "notes": ["The second relaxation and the linear response have no dispersion forces.", "The second relaxation has no spin–orbit coupling.", "It's in PBEsol since we don't run r²SCAN's linear response with spin–orbit coupling."], "caution": "Some of these results are doubtful; see the notes after them.", "values": {"resistivity_300K_microohm_cm": null}, "structure": {"cell": {"a": 4.163, "c": 39.859}, "sites": [["Bi", "6c", 0, 0, 0.1442], ["Bi", "6c", 0, 0, 0.2892], ["S", "3a", 0, 0, 0], ["S", "6c", 0, 0, 0.412]], "relaxed_in": "r²SCAN+rVV10", "starting_structure": "a calculated one from the Open Quantum Materials Database"}, "ground_state": {"method": "r²SCAN+rVV10", "program": "dft", "energy_above_hull_meV_per_atom": 42, "magnetic_order": "none"}, "notes_on_the_results": {"notes": ["No value is given. It is a semimetal or a poor metal, with a plasma energy of 1.5 eV in PBEsol, whose few carriers depend too much on the functional and the mesh.", "The run's numbers follow all the same. They may be far off.", "The DFT code relaxed the crystal again in PBEsol, where its volume is 4.0% smaller, its cell's proportions change by 3% and its atoms move by up to 0.10 Å. Linear response gave its harmonic phonons and their coupling to the electrons, with spin–orbit coupling, on a mesh that stands for a supercell 16 Å wide. The electrons' smearing of 0.4 eV, with which the phonons were calculated, can hide a weak charge-density wave. For the sums over the Fermi surface, the phonons and their coupling were interpolated onto a much denser mesh.", "By the Boltzmann equation, phonons give a perfect crystal 61.4 μΩ cm at 300 K, as the inverse of its mean conductivity. It is 52.9 in the plane of a and b, and 90.4 along c.", "Carriers, in PBEsol: a plasma energy of 1.50 eV, 0.08 states per eV per atom at the Fermi level, and a root mean square speed of 0.55 × 10⁶ m/s. The plasma energy is a root mean square over directions. It is 1.59 in the plane of a and b, and 1.30 along c. The density of states is averaged over much less than 0.1 eV, and a mean over that range differs from it.", "Scattering: λ = 0.12, and λ_tr = 0.12 with each collision counted by how much it turns the current. Half of λ_tr comes from phonons under 14.4 meV. The lifetime, by Drude's formula, is 35.5 fs.", "In μΩ cm, the resistivity is 1207 λ_tr over the square of the plasma energy in eV, times 0.97 for how fully 300 K excites the phonons, and times 0.99 for the rest: the current favours the states that scatter least, and the bands change within kT of the Fermi level. With only the temperature and the phonons' excitation changed, as in Ziman's formula, it rises by 0.352% per K at 300 K, and falls to 11.4 μΩ cm at 77 K, where that formula errs high. Half of the resistivity at 77 K comes from phonons under 9.7 meV.", "The mean free path, weighted by the current, is 21.2 nm. A square wire 8 nm wide along a, the best of three directions at right angles, would have 164 μΩ cm, if its walls scatter every electron diffusely. Wires in other directions may differ: in our two tests on cubic metals, they gave up to 7% more in NiAl, and about twice as much in ReO₃.", "By Drude's formula, the resistivity is scaled from the plasma energy on the Fermi surface's mesh to the converged one. The mean free path isn't scaled, and its change with the mesh isn't given. With an eighth of the points on the mesh for the Fermi surface, the resistivity comes out 6% higher, and changes by up to 6% along single directions, and the wire's differs by 3%. That is usually mostly the coarser mesh's own error, and no error bar. The full mesh's density of states is within 3% of the converged one. The phonons' own mesh wasn't refined. At q = (0, 0, 1.5) and q = (0.5, 0, 0.5) in the reciprocal axes of the cell that is given, where a distortion would double the primitive cell, the phonons are merely interpolated, so an instability there could be missed.", "The remaining notes are on the crystal's structure and ground state.", "Learned potentials relaxed some other structures of this formula and put them higher, and DFT didn't calculate them, so one may still be lower.", "Spin–orbit coupling takes the ground state's density of states at the Fermi level from 0.12 to 0.09 per eV per atom."], "on_the_method": {"known_error": "In our tests on 16 heavy metals it gave 0.6 to 1.3 times the measured resistivities, and typically 0.85 times. Those runs had passed the checks that this one failed."}}, "run_times": {"this_property": ["PBEsol single point (7 atoms, 64 k-points): 6 s on 4 vCPUs (Intel Xeon).", "PBEsol relaxation, 2 runs (7 atoms): 16 s (196 k-points, 8 steps) and 29 s (432 k-points, 5 steps) on 4 vCPUs (Intel Xeon).", "PBEsol+SOC DFPT electron–phonon coupling with its ground state, Boltzmann resistivity and Eliashberg equations (7 atoms, 128 k-points, 16-point q-mesh, 3,456-point fine k- and q-mesh): 1.9 h on 60 vCPUs (Intel Xeon).", "Together these used 116 vCPU-hours."]}}